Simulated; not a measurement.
{"property": "hyperfine couplings of a paramagnetic defect, as ESR and ENDOR would see them", "host": "α-quartz SiO₂", "formula": "SiO2", "defect": "F on a site of O next to P on a site of Si", "symbol": "F_O–P_Si", "charge": 1, "spin_S": "1/2", "method": "Every coupling is calculated by DFT, and not measured, in the plane-wave PAW program VASP 6.6.1 (a patched build), with the tensors as in Szász, Hornos, Marsman and Gali (Phys. Rev. B 88, 075202). Each is under its method's name: the screened hybrid HSE06; DD-PBE0, an unscreened hybrid with a share of 1/ε∞ = 0.417 of exact exchange (with ε∞ from r²SCAN in our DFT code); the meta-GGA r²SCAN; or the GGA PBEsol. With less exact exchange a trapped carrier tends to spread further. The cell has 144 sites, on r²SCAN's lattice from our DFT code, with the Γ point alone, a cutoff of 400 eV and the PAW files F, O, P_GW and Si_GW. The starting structure and the spin came from an earlier search over sites, shapes and spins, in r²SCAN and HSE06 in our DFT code. HSE06 relaxed it at that spin, aiming at forces under 0.05 eV/Å. Each method was then made self-consistent at that one structure and spin, from HSE06's orbitals. The contact term includes VASP's perturbative term for the core's polarisation at F and O, which VASP finds with a GGA's potential in every method. It leaves out the frozen core's polarisation at P and Si. The calculation is scalar-relativistic, with no spin–orbit coupling, and so has no g shift and no orbital term. It has no vibrations either. Nuclear spins, moments and abundances are from EasySpin's table, after Stone (IAEA INDC(NDS)-0658 and 0650).", "lab_check": "For nuclei other than transition-metal guests' own, the method passed its check against 73 measured couplings of 45 centres: HSE06's median error in a coupling's size was 7%, with 65 within 30%. DD-PBE0's was 7%, r²SCAN's 10% and PBEsol's 19%. HSE06's median error in 16 measured quadrupole couplings' sizes was 8%, and 58 of 71 centres had the point group of their source's model. Signs weren't checked, and many of the measured values were read from abstracts or from others' tables. Another 8 measured centres have no finished calculation.", "known_error": "In tests in HSE06 on a few centres, the largest coupling of the atom with the most spin changed by up to 7% in a cell twice as large (5 centres, in SiC, AlN, Si₃N₄ and HfO₂), by up to 3% with a higher cutoff and finer grids (9 centres), and by under 1% when relaxed further (10). In the first two of those tests, weaker couplings changed by up to 11% and 6%. All of those were at the Γ point. For five more centres in smaller cells of InGaZnO₄, In₂O₃ and ZnO, three of them at a mean-value point, the higher cutoff and finer grids changed none by over 4%. In narrower gaps the spin reaches further, and the errors are larger: for Se⁺ in Si, in PBEsol, 512 sites on a mesh changed the nearest Si's coupling by about 20%, and a weaker one by over a factor of two. Each PAW file was tested on a few small radicals or free ions, against all-electron X2C in PySCF in the same functional, with the coupling's operator by our own code. Each isotope below has VASP's error in a for the worst test with s-like spin, and for the worst with pure p or d spin, whose a comes from polarisation alone, where there was such a test. Those errors are percentages of the all-electron HSE06 value, and a positive one lies on the side away from zero. With p or d spin, much of r²SCAN's and PBEsol's difference from HSE06 in a is this error in the core's treatment, so b and the atoms' spins compare the functionals more fairly. The field gradients weren't tested in that way. Quadrupole couplings of B, Zn, Ga, Ge and In may be somewhat off. Searching 61 defects again, with three times the random moves, found a lower state at 7 of their 183 stable charges (4%).", "definitions": "Couplings are for H = S·A·I, with the state's whole spin S, and include the sign of the isotope's magnetic moment. The isotropic part a is the contact term. The axial part b is half of the dipolar principal value of largest size, so an axial tensor has a + 2b along its axis and a − b across it. At g = 2, 28.0 MHz splits a line by 1 mT. Vzz is the electric field gradient's principal value of largest size, and η is |Vxx − Vyy|/|Vzz|. In the methods other than HSE06, b and Vzz are from the principal values whose axes lie nearest to HSE06's. An atom's spin is the net spin, in electrons, of all the space that is nearer to it than to any other atom, so a vacancy's is shared among its neighbours. The parts by angular momentum are those within its PAW sphere, which misses much of a diffuse orbital and can take in some of a neighbour's. Places are in Å from the defect's middle. They and the axes are in the Cartesian frame of the primitive cell below. A small v is a vacancy.", "notes": ["In the search this charge was never the lowest, at any Fermi level in the gap, so it would be seen only out of equilibrium, as after light or irradiation."], "structure_in_HSE06": {"in_words": "One F lies 0.30 Å from a 2-fold site of O, with 1 Si at 1.59 Å. One P lies between the sites, with 3 O at 1.53 to 1.55 Å. Those two atoms are 2.87 Å apart.", "atoms_as_element_x_y_z_spin": ["F -0.91 0.58 -0.95 0.00", "P 0.91 -0.58 0.95 0.57", "O 1.50 -0.54 -0.47 0.10", "O -0.34 -1.48 0.95 0.11", "O 0.51 0.83 1.47 0.10", "Si -2.33 0.16 -1.53 0.00"]}, "spin_on_all_atoms_by_element": {"HSE06": {"F": 0.0, "O": 0.42, "P": 0.57, "Si": 0.01}, "DD-PBE0": {"F": 0.0, "O": 0.41, "P": 0.59, "Si": 0.01}, "r²SCAN": {"F": 0.0, "O": 0.42, "P": 0.57, "Si": 0.01}, "PBEsol": {"F": 0.0, "O": 0.45, "P": 0.53, "Si": 0.01}}, "isotopes": {"³¹P": {"I": "1/2", "γ/2π_MHz/T": 17.251, "natural_abundance_percent": 100.0, "tests_on_radicals": {"with s-like spin": {"all_electron_a_in_HSE06_MHz": 1159, "VASP's_error_percent": {"HSE06": 2, "r²SCAN": -4, "PBEsol": 3}}, "with pure p spin": {"all_electron_a_in_HSE06_MHz": 131, "VASP's_error_percent": {"HSE06": 14, "r²SCAN": -21, "PBEsol": 31}}, "VASP's_error_in_b_in_HSE06_percent": -1}}, "¹⁹F": {"I": "1/2", "γ/2π_MHz/T": 40.078, "natural_abundance_percent": 100.0, "tests_on_radicals": {"with s-like spin": {"all_electron_a_in_HSE06_MHz": 999, "VASP's_error_percent": {"HSE06": -1, "r²SCAN": 7, "PBEsol": 0}}, "with pure p spin": {"all_electron_a_in_HSE06_MHz": 153, "VASP's_error_percent": {"HSE06": 32, "r²SCAN": 205, "PBEsol": 59}}, "VASP's_error_in_b_in_HSE06_percent": 1}}, "¹⁷O": {"I": "5/2", "γ/2π_MHz/T": -5.774, "Q_barn": -0.0256, "natural_abundance_percent": 0.038, "tests_on_radicals": {"with s-like spin": {"all_electron_a_in_HSE06_MHz": -275, "VASP's_error_percent": {"HSE06": 3, "r²SCAN": 15, "PBEsol": 6}}, "with pure p spin": {"all_electron_a_in_HSE06_MHz": -58.8, "VASP's_error_percent": {"HSE06": 5, "r²SCAN": 69, "PBEsol": 19}}, "VASP's_error_in_b_in_HSE06_percent": 2}}, "²⁹Si": {"I": "1/2", "γ/2π_MHz/T": -8.465, "natural_abundance_percent": 4.6832, "tests_on_radicals": {"with s-like spin": {"all_electron_a_in_HSE06_MHz": -416, "VASP's_error_percent": {"HSE06": 1, "r²SCAN": -5, "PBEsol": 2}}, "with pure p spin": {"all_electron_a_in_HSE06_MHz": -145, "VASP's_error_percent": {"HSE06": 3, "r²SCAN": -15, "PBEsol": 8}}, "VASP's_error_in_b_in_HSE06_percent": -1}}}, "about_the_shells": "No symmetry was imposed on the runs. The approximate point group has those of the crystal's operations that keep the nearby atoms within 0.07 Å (0.2 Å in a flexible network, if its bonds match), and the main spins and their couplings within 15%, in HSE06 or on a mesh if one was run. Spins and tensors are averaged over it, since the supercell and its k-point often have less symmetry than the defect. Where they split like nuclei by more than that, the group found is too low. A shell is the nuclei of one element that lie about as far from the defect's middle and whose principal values match within about 5% of the largest, by symmetry or by chance. Its values are their mean, and its place, neighbours and axis are those of one of them. Only the defect's own atoms, those with the most spin and the most strongly coupled are given, and none that lies nearly as close to the defect's image in the next cell. The values are for one frozen structure, whose spin can be gathered on fewer atoms than ESR finds. A real centre that hops or tunnels between like distortions shows their average, and one on another of the host's sites may differ.", "approximate_point_group": "C1", "shells": [{"nucleus": "³¹P", "count": 1, "role": "the defect's own and the one with the most spin in HSE06", "place_Å": "0.91 -0.58 0.95", "neighbours": "3 O at 1.53 to 1.55 Å", "spin_on_each_atom": {"HSE06": 0.571, "DD-PBE0": 0.587, "r²SCAN": 0.566, "PBEsol": 0.534}, "spin_in_its_sphere_in_HSE06": {"s": 0.134, "p": 0.24, "d": 0.038}, "isotropic_a_MHz": {"HSE06": 2896, "DD-PBE0": 2978, "r²SCAN": 2936, "PBEsol": 2761}, "axial_b_MHz": {"HSE06": 184, "DD-PBE0": 196, "r²SCAN": 180, "PBEsol": 162}, "principal_values_in_HSE06_MHz": [3265, 2712, 2711], "axis_of_b_in_HSE06": "0.69 -0.39 0.61"}, {"nucleus": "¹⁹F", "count": 1, "role": "the defect's own", "place_Å": "-0.91 0.58 -0.95", "from_the_nearest_atom_with_the_most_spin_Å": 2.87, "neighbours": "1 Si at 1.59 Å", "spin_on_each_atom": {"HSE06": 0.001, "DD-PBE0": 0.001, "r²SCAN": 0.002, "PBEsol": 0.002}, "isotropic_a_MHz": {"HSE06": 14.1, "DD-PBE0": 10.9, "r²SCAN": 17.0, "PBEsol": 21.0}, "core's_part_of_a_in_HSE06_MHz": -0.34, "axial_b_MHz": {"HSE06": 2.43, "DD-PBE0": 2.19, "r²SCAN": 2.56, "PBEsol": 3.09}, "principal_values_in_HSE06_MHz": [18.9, 11.7, 11.6], "axis_of_b_in_HSE06": "0.64 -0.47 0.61"}, {"nucleus": "¹⁷O", "count": 1, "place_Å": "1.50 -0.54 -0.47", "from_the_nearest_atom_with_the_most_spin_Å": 1.53, "neighbours": "1 P at 1.53 Å and 1 Si at 1.68 Å", "spin_on_each_atom": {"HSE06": 0.103, "DD-PBE0": 0.102, "r²SCAN": 0.103, "PBEsol": 0.106}, "spin_in_its_sphere_in_HSE06": {"s": 0.007, "p": 0.083}, "isotropic_a_MHz": {"HSE06": -61.9, "DD-PBE0": -64.3, "r²SCAN": -66.8, "PBEsol": -59.7}, "core's_part_of_a_in_HSE06_MHz": 14.2, "axial_b_MHz": {"HSE06": -19.0, "DD-PBE0": -19.1, "r²SCAN": -19.2, "PBEsol": -18.3}, "principal_values_in_HSE06_MHz": [-99.9, -43.7, -42.1], "axis_of_b_in_HSE06": "0.37 -0.25 0.89", "quadrupole_coupling_eQVzz/h_MHz": {"HSE06": -7.17, "DD-PBE0": -7.33, "r²SCAN": -6.96, "PBEsol": -6.76}, "η_in_HSE06": 0.17}, {"nucleus": "¹⁷O", "count": 1, "place_Å": "-0.34 -1.48 0.95", "from_the_nearest_atom_with_the_most_spin_Å": 1.54, "neighbours": "1 P at 1.54 Å and 1 Si at 1.69 Å", "spin_on_each_atom": {"HSE06": 0.107, "DD-PBE0": 0.105, "r²SCAN": 0.106, "PBEsol": 0.109}, "spin_in_its_sphere_in_HSE06": {"s": 0.005, "p": 0.088}, "isotropic_a_MHz": {"HSE06": -43.4, "DD-PBE0": -45.6, "r²SCAN": -49.1, "PBEsol": -41.5}, "core's_part_of_a_in_HSE06_MHz": 15.5, "axial_b_MHz": {"HSE06": -20.0, "DD-PBE0": -20.0, "r²SCAN": -20.1, "PBEsol": -19.3}, "principal_values_in_HSE06_MHz": [-83.3, -24.1, -22.7], "axis_of_b_in_HSE06": "0.90 0.02 0.44", "quadrupole_coupling_eQVzz/h_MHz": {"HSE06": -6.8, "DD-PBE0": -6.95, "r²SCAN": -6.59, "PBEsol": -6.42}, "η_in_HSE06": 0.38}, {"nucleus": "¹⁷O", "count": 1, "place_Å": "2.87 -1.02 2.85", "from_the_nearest_atom_with_the_most_spin_Å": 2.77, "neighbours": "2 Si at 1.62 Å", "spin_on_each_atom": {"HSE06": 0.081, "DD-PBE0": 0.077, "r²SCAN": 0.084, "PBEsol": 0.092}, "spin_in_its_sphere_in_HSE06": {"s": 0.007, "p": 0.05}, "isotropic_a_MHz": {"HSE06": -60.2, "DD-PBE0": -61.7, "r²SCAN": -66.9, "PBEsol": -58.9}, "core's_part_of_a_in_HSE06_MHz": 7.65, "axial_b_MHz": {"HSE06": -10.7, "DD-PBE0": -10.1, "r²SCAN": -11.5, "PBEsol": -11.9}, "principal_values_in_HSE06_MHz": [-81.5, -49.6, -49.5], "axis_of_b_in_HSE06": "0.72 -0.15 0.68", "quadrupole_coupling_eQVzz/h_MHz": {"HSE06": -5.19, "DD-PBE0": -5.31, "r²SCAN": -4.93, "PBEsol": -4.81}, "η_in_HSE06": 0.41}, {"nucleus": "¹⁷O", "count": 1, "place_Å": "0.51 0.83 1.47", "from_the_nearest_atom_with_the_most_spin_Å": 1.55, "neighbours": "1 P at 1.55 Å and 1 Si at 1.68 Å", "spin_on_each_atom": {"HSE06": 0.104, "DD-PBE0": 0.103, "r²SCAN": 0.103, "PBEsol": 0.106}, "spin_in_its_sphere_in_HSE06": {"s": 0.005, "p": 0.087}, "isotropic_a_MHz": {"HSE06": -38.3, "DD-PBE0": -40.4, "r²SCAN": -43.7, "PBEsol": -36.8}, "core's_part_of_a_in_HSE06_MHz": 15.3, "axial_b_MHz": {"HSE06": -19.8, "DD-PBE0": -19.9, "r²SCAN": -19.8, "PBEsol": -19.0}, "principal_values_in_HSE06_MHz": [-77.9, -19.2, -17.7], "axis_of_b_in_HSE06": "-0.64 0.73 -0.24", "quadrupole_coupling_eQVzz/h_MHz": {"HSE06": -6.7, "DD-PBE0": -6.86, "r²SCAN": -6.49, "PBEsol": -6.3}, "η_in_HSE06": 0.39}, {"nucleus": "¹⁷O", "count": 1, "place_Å": "2.78 -3.25 1.51", "from_the_nearest_atom_with_the_most_spin_Å": 3.32, "neighbours": "2 Si at 1.61 to 1.62 Å", "spin_on_each_atom": {"HSE06": 0.009, "DD-PBE0": 0.009, "r²SCAN": 0.01, "PBEsol": 0.011}, "spin_in_its_sphere_in_HSE06": {"p": 0.004}, "isotropic_a_MHz": {"HSE06": -2.93, "DD-PBE0": -2.91, "r²SCAN": -3.53, "PBEsol": -3.01}, "core's_part_of_a_in_HSE06_MHz": 0.59, "axial_b_MHz": {"HSE06": -1.08, "DD-PBE0": -1.05, "r²SCAN": -1.19, "PBEsol": -1.14}, "principal_values_in_HSE06_MHz": [-5.09, -1.87, -1.82], "axis_of_b_in_HSE06": "-0.61 0.77 -0.19", "quadrupole_coupling_eQVzz/h_MHz": {"HSE06": -5.32, "DD-PBE0": -5.41, "r²SCAN": -5.08, "PBEsol": -5.05}, "η_in_HSE06": 0.21}, {"nucleus": "²⁹Si", "count": 2, "place_Å": "1.34 2.10 2.16", "from_the_nearest_atom_with_the_most_spin_Å": 2.97, "neighbours": "4 O at 1.59 to 1.68 Å", "spin_on_each_atom": {"HSE06": 0.001, "DD-PBE0": 0.001, "r²SCAN": 0.001, "PBEsol": 0.002}, "spin_in_its_sphere_in_HSE06": {"d": 0.001}, "isotropic_a_MHz": {"HSE06": 2.93, "DD-PBE0": 3.41, "r²SCAN": 3.19, "PBEsol": 2.28}, "axial_b_MHz": {"HSE06": 0.34, "DD-PBE0": 0.32, "r²SCAN": 0.33, "PBEsol": 0.37}, "principal_values_in_HSE06_MHz": [3.62, 2.79, 2.39], "axis_of_b_in_HSE06": "-0.57 -0.20 0.80"}], "agreement_between_methods": {"about": "Each is against HSE06. The overlap is 1 − Σ|s − s′|/Σ(|s| + |s′|) over all atoms, and is 1 where their spins are the same. The counts and the mean are over the shells above that have a principal value of 5 MHz or more in HSE06, and the mean is of the changes' sizes, in the principal value whose axis lies nearest to that of HSE06's largest.", "DD-PBE0": {"overlap_of_the_atoms'_spins": 0.98, "shells_with_the_same_sign_of_a": "7 of 7", "same_strongest_shell": true, "mean_change_in_the_largest_principal_value_percent": 5}, "r²SCAN": {"overlap_of_the_atoms'_spins": 0.99, "shells_with_the_same_sign_of_a": "7 of 7", "same_strongest_shell": true, "mean_change_in_the_largest_principal_value_percent": 9}, "PBEsol": {"overlap_of_the_atoms'_spins": 0.96, "shells_with_the_same_sign_of_a": "7 of 7", "same_strongest_shell": true, "mean_change_in_the_largest_principal_value_percent": 9}}, "host_crystal": {"space_group": "P3_221", "primitive_cell_Å": ["4.9192 0.0000 0.0000", "-2.4596 4.2602 0.0000", "0.0000 0.0000 5.4160"], "supercell_matrix": [[-2, 1, 0], [-2, -3, 0], [2, 1, 2]], "nearest_image_Å": 13}, "run_times": ["a rough start in PBEsol or PBEsol+U, an HSE06 relaxation, and the couplings in HSE06 and then in the three other methods, in VASP (144 atoms): 5,043 s on 16 vCPUs (AMD EPYC)."]}